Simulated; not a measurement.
{"formula": "C11H4F3NS", "space_group": "P-1", "property": "Bader charges", "method": {"name": "r²SCAN+rVV10, with Bader's analysis of the density", "program": "our DFT code", "known_error": "In our tests on over 100 crystals, our DFT code's and VASP's mean charges of an element differed by 0.01 e in the median, and by about 0.3 e at most, in perchlorates, where our DFT code's match a calculation with all the electrons."}, "notes": ["Sites are numbered by element in the order of the structure's list, and are given only where an element's atoms differ by 0.05 e or more.", "A Bader charge is not an oxidation state: in a salt it's usually smaller, and in an alloy it also counts how the atoms share the space.", "Our own script averages the atoms' charges, and gives any maximum of the density on a bond between two like atoms of a non-metal or metalloid to those atoms.", "The remaining notes are on the crystal's structure and ground state.", "In a crystal of molecules, the gap in r²SCAN+rVV10 was typically 35 to 45% narrower than by G₀W₀ in our tests."], "structure": {"cell": {"a": 7.099, "b": 7.868, "c": 9.125, "alpha": 101.14, "beta": 97.84, "gamma": 114.17}, "sites": [["C", "2i", 0.1801, 0.1323, 0.2484], ["C", "2i", 0.1923, 0.2098, 0.4013], ["C", "2i", 0.2099, 0.2455, 0.1449], ["C", "2i", 0.2358, 0.4704, 0.7405], ["C", "2i", 0.2335, 0.404, 0.4517], ["C", "2i", 0.2508, 0.5168, 0.6017], ["C", "2i", 0.2501, 0.4385, 0.1921], ["C", "2i", 0.2605, 0.5151, 0.3451], ["C", "2i", 0.2811, 0.7641, 0.8669], ["C", "2i", 0.2874, 0.7077, 0.6041], ["C", "2i", 0.3034, 0.8341, 0.7396], ["H", "2i", 0.147, -0.0182, 0.2088], ["H", "2i", 0.1708, 0.122, 0.4813], ["H", "2i", 0.2012, 0.1827, 0.026], ["H", "2i", 0.2703, 0.5245, 0.1106], ["N", "2i", 0.2494, 0.5876, 0.8686], ["S", "2i", 0.3054, 0.7532, 0.4276], ["F", "2i", 0.2042, 0.2928, 0.7471], ["F", "2i", 0.2907, 0.8799, 0.9985], ["F", "2i", 0.3368, 0.0157, 0.7469]], "relaxed_in": "r²SCAN+rVV10", "starting_structure": "a measured one from the Crystallography Open Database"}, "values": {"mean_charges_e": {"C": 0.25, "H": 0.08, "N": -1.34, "S": 0.28, "F": -0.68}, "charges_of_unlike_sites_e": {"C1": -0.03, "C2": -0.02, "C3": -0.03, "C4": 1.24, "C5": 0.02, "C6": 0.08, "C7": -0.01, "C8": -0.21, "C9": 1.25, "C10": -0.18, "C11": 0.65}, "mean_basin_volumes_Å3": {"C": 9.2, "H": 6.7, "N": 16.4, "S": 25.2, "F": 15.6}}, "ground_state": {"method": "r²SCAN+rVV10", "program": "our DFT code", "energy_above_hull_meV_per_atom": 290, "magnetic_order": "none"}, "notes_on_the_results": {"notes": ["The basins leave out 2% of the cell, where the density is under 0.001 electrons per bohr³."]}, "run_times": {"this_property": ["Our DFT code, r²SCAN+rVV10 single point with Bader charges (40 atoms, 100 k-points): 21 s on 16 vCPUs (AMD EPYC)."]}}